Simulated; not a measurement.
{"title": "Selective deposition: the packing of a layer of SiMe₃(NMe₂) [(dimethylamino)trimethylsilane] on bare Cu(111)", "series": [{"series": "Selective deposition: a layer of SiMe₃(NMe₂) [(dimethylamino)trimethylsilane] on each surface", "what_changes": "the surface"}, {"series": "Selective deposition: a layer of each inhibitor on bare Cu(111)", "what_changes": "the inhibitor"}], "layer": "a layer of SiC₅H₁₄N from SiMe₃(NMe₂), held by C–Cu bonds", "equation": "SiMe₃(NMe₂) → SiC₅H₁₄N* + ½ H₂", "notation": "A star marks what is bound to the surface.", "method": {"slab": "The slab was cut from the bulk crystal, with 4 atomic layers. The lowest 2 are held at the bulk's places. Its pattern was then repeated in a wider cell. For this record DFT relaxed all but the 54 held atoms of the slab's 108 (Cu₁₀₈), in a periodic cell of 13.08 by 13.08 Å at 120° (1.48 nm²) that is 25 Å high.", "dft": "Plane-wave PAW DFT, with a cutoff of 510 eV (around which the plane waves fade out), a 2×2 mesh of k-points shifted from Γ by 0.5 and 0.5 of a step, Gaussian smearing of 0.2 eV and a dipole correction. Each gas is one molecule in a box, at the same cutoff. Structures were converged on r²SCAN+rVV10's own forces, nearly always to 0.04 eV/Å, and to 0.1 unless a doubt says otherwise, by our optimiser, in which a learned potential only chooses the next point. Each energy is then a single point with a search for lower electronic states, magnetic ones included. The values in optB88-vdW, rev-vdW-DF2 and RPBE are such single points on r²SCAN+rVV10's structures, and not those methods' own minima or saddles. RPBE has no dispersion term, so can put a state that dispersion binds, as it does a large adsorbed molecule, far too high.", "form": "Its form is the product of a first reaction on the clean face: scission of one of its C–H bonds. The hydrogen that it leaves on the face is taken to go as H₂, with no barrier calculated. The fragment may well go on to lose more, which this layer leaves out.", "search": "Molecules were added one at a time, from 501 starts in all, which the potential PET-MAD (PET-MAD-S 1.6, learned from r²SCAN without spin), with D3(BJ) added, relaxed and ranked. The molecules could change their sites, and evenly spaced starts were tried too. The best were also annealed from 450 K with a second learned potential. At each listed coverage DFT took a few steps from the best few of each search, and relaxed the lowest. A lower packing may exist."}, "known_errors": ["This method's transition states missed our check against measurements: r²SCAN+rVV10 put 18 of 19, mostly of small molecules on silicon and metals, lower against the gas than experiments do, and was off by 0.38 eV on average (76% of their mean size, or 3.7 decades in a rate at 250 °C), and rev-vdW-DF2 by 0.30 eV (59%). A second check judged r²SCAN+rVV10's mean errors by pass marks that we fixed beforehand. Its measurements are mostly of small molecules, and its desorptions mostly of weakly bound ones, near 200 K. The 55 free-energy barriers to desorption from metals were 22% off, mostly too high, which passes, but is no better than guessing one value for all (rev-vdW-DF2 was 30% off, mostly too low, and misses). Without Au and Ag r²SCAN+rVV10's error is 32%, which would miss. The 31 on bare oxides and graphite were 18% off, which passes (rev-vdW-DF2 was 29% off, and misses). The 20 prefactors of desorption were 1.5 decades off, mostly too high, which only just passes, but is no better than guessing one value for all. The 16 free-energy barriers to a first reaction on metals were 26% off, mostly too low, which misses (rev-vdW-DF2 was 26% off, mostly too low, and misses). The 14 free-energy barriers to a layer's decomposition on metals were 51% off, mostly too high, which misses, and is no better than guessing one value for all (rev-vdW-DF2 was 50% off, and misses). The worst was four times too high, in a perfect layer that left its fragments no free site, and 3 more layers gave no value. The 10 chances that a precursor reacts at a collision were 4.2 decades off, too high in 8, which misses, and is no better than guessing one value for all (rev-vdW-DF2 was 4.0 decades off, too high in 8, and misses). About half of those references are our estimates from the dose that saturates a face, whereas the calculation is for its best site. The 12 chances that H₂ or CH₄ reacts at a collision with a metal were 1.6 decades off, too high in 12, which passes (rev-vdW-DF2 was 1.0 decades off, too high in 10, and passes). The 43 full layers' densities were 27% off, which misses. On metals the outcome was right for 42 of 43 molecules that react on heating, and 18 of 27 that leave whole, which misses. Another 5 of its slowest cases hadn't ended. No rate was checked for a precursor of Mo, Ru or Hf, on a native oxide, or for any precursor on a layer.", "Of 30 random early layers that were searched again, twice as hard and from another seed, 28 (nine on conductors) were compared in r²SCAN+rVV10, as the other two had since been given another form. The full layer's count changed in 10 (36%), by one molecule in seven and by two in three, so its density is rough. At the same coverage the mean energy of adding moved by 0.05 eV on average (4% of its mean size), either way. The first molecule's moved by over 0.1 eV in five, and by 0.69 eV (32%) at most.", "Every molecule takes one form, that of the first on the clean face, and counts only if it lies about as close to the face as that. Later reactions, such as further bonds to the face or cross-links, are left out, as are the barriers to adding each molecule. The cell holds a whole number of molecules, so the density comes in steps of 0.67 per nm². A real layer has disorder and gaps that so small a cell can't show.", "Energies are electronic ones, extrapolated to no smearing, with no zero-point, thermal or entropy terms and no spin–orbit coupling. They hold for this slab and coverage, and the slab's size wasn't varied for this case.", "These are calculated steps on ideal slabs, and no forecast of whether or where a film grows, even where the methods agree. A rule that we built on such steps called 22 of 50 published cases of selective deposition rightly (44%), where always saying “no selectivity” gets 25."], "coverages": {"about": "An energy of adding is the equation's, for each molecule that was added since the row before, and is negative where that is favourable. Heights are those of each molecule's top atom above the clean face's four highest heavy atoms. The hidden share and the widest opening (a circle's diameter) are of the molecules' van der Waals spheres, seen from straight above. The spacing is the mean distance to the nearest molecule's foot. Charges are Bader's, for each molecule's largest fragment. All but the energies are r²SCAN+rVV10's.", "in_order": [{"molecules": 0, "per_nm2": 0.0, "dipole_e_Å": 0.01, "work_function_eV": 4.94}, {"molecules": 1, "per_nm2": 0.7, "energy_of_adding_eV": {"r²SCAN+rVV10": -0.1, "rev-vdW-DF2": 0.21, "optB88-vdW": 0.15, "RPBE": 1.74}, "bonds_to_the_face": {"C–Cu": {"for_each_molecule": 2.0, "mean_Å": 2.21}, "N–Cu": {"for_each_molecule": 1.0, "mean_Å": 2.15}}, "heights_Å": [5.9], "spacing_Å": 13.1, "hidden_share": 0.28, "widest_opening_Å": 7.3, "charge_e": -0.23, "dipole_e_Å": 0.8, "work_function_eV": 3.98}, {"molecules": 2, "per_nm2": 1.3, "bonds_to_the_face": {"C–Cu": {"for_each_molecule": 2.0, "mean_Å": 2.22}, "N–Cu": {"for_each_molecule": 1.0, "mean_Å": 2.16}}, "heights_Å": [5.9, 5.9], "spacing_Å": 6.5, "hidden_share": 0.55, "widest_opening_Å": 6.8, "charge_e": -0.29, "dipole_e_Å": 1.28, "work_function_eV": 3.4}, {"molecules": 3, "per_nm2": 2.0, "bonds_to_the_face": {"C–Cu": {"for_each_molecule": 1.3, "mean_Å": 2.16}, "N–Cu": {"for_each_molecule": 1.0, "mean_Å": 2.19}}, "heights_Å": [5.9, 5.9, 6.0], "spacing_Å": 6.4, "hidden_share": 0.82, "widest_opening_Å": 2.0, "charge_e": -0.32, "dipole_e_Å": 1.55, "work_function_eV": 3.07}, {"molecules": 4, "is": "the full layer", "bonds_to_the_face": {"C–Cu": {"for_each_molecule": 1.5, "mean_Å": 2.17}, "N–Cu": {"for_each_molecule": 0.2, "mean_Å": 2.19}}, "heights_Å": [5.8, 5.9, 6.4, 6.5], "spacing_Å": 5.1, "hidden_share": 0.98, "widest_opening_Å": 0.5, "charge_e": -0.25, "dipole_e_Å": 1.53, "work_function_eV": 3.09}, {"molecules": 5, "per_nm2": 3.4, "is": "one more than the full layer", "bonds_to_the_face": {"C–Cu": {"for_each_molecule": 1.2, "mean_Å": 2.12}, "N–Cu": {"for_each_molecule": 0.2, "mean_Å": 2.14}}, "heights_Å": [5.7, 6.7, 6.8, 6.9, 7.0], "spacing_Å": 4.0, "hidden_share": 0.98, "widest_opening_Å": 0.8, "charge_e": -0.25, "dipole_e_Å": 1.39, "work_function_eV": 3.26}]}, "full_layer": {"criterion": "By our own criterion the layer is full once further molecules would each gain over 0.5 eV less than the first, on average. That is the least limit that we use.", "molecules": 4, "count_by_each_method_among_the_listed_coverages": {"r²SCAN+rVV10": 3, "rev-vdW-DF2": 4, "optB88-vdW": 4, "RPBE": 4}}, "values": [{"quantity": "the energy of adding the first molecule", "eV": {"r²SCAN+rVV10": -0.1, "rev-vdW-DF2": 0.21, "optB88-vdW": 0.15, "RPBE": 1.74}, "agreement": "The slab's 3 methods with dispersion disagree on the sign, and span 0.31 eV, or 310% of r²SCAN+rVV10's value. RPBE, without dispersion, has the opposite sign to r²SCAN+rVV10."}, {"quantity": "the mean energy of adding a molecule, up to the full layer", "eV": {"r²SCAN+rVV10": 0.07, "rev-vdW-DF2": 0.28, "optB88-vdW": 0.11, "RPBE": 1.94}, "agreement": "The slab's 3 methods with dispersion agree on the sign, and span 0.21 eV, or 300% of r²SCAN+rVV10's value. RPBE, without dispersion, has the same sign as r²SCAN+rVV10."}], "notes": ["On a 3×3 mesh of k-points, r²SCAN+rVV10 moves the first molecule's energy by -0.02 eV.", "On a 3×3 mesh of k-points, r²SCAN+rVV10 moves the full layer's mean energy by -0.02 eV."], "structure": {"about": "The full layer as r²SCAN+rVV10 relaxed it, in Å, without the hydrogens on carbon. The vacuum lies along +z.", "cell_in_the_plane": [[13.08, 0.0], [-6.54, 11.33]], "molecules": ["Si 3.10 5.96 16.59; C 4.40 7.09 15.88; C 1.86 6.94 17.59; C 3.95 4.69 17.67; C 3.01 4.42 14.34; N 2.27 5.17 15.29; C 0.86 5.26 15.07", "Si -5.90 10.99 15.68; C -7.76 10.94 15.74; C -5.16 10.46 17.32; C -5.34 12.72 15.34; C -3.94 9.90 14.00; N -5.36 9.83 14.42; C -5.68 8.47 14.87", "Si 9.98 4.77 16.27; C 9.28 5.06 17.98; C 11.24 3.40 16.34; C 10.70 6.38 15.67; C 8.80 3.16 14.29; N 8.68 4.20 15.25; C 7.42 4.89 15.23", "Si -0.17 11.59 15.97; C -1.47 12.76 15.33; C -0.96 10.26 17.03; C 1.04 12.54 17.03; C -0.08 9.70 13.99; N 0.68 10.80 14.61; C 2.01 10.36 15.03"], "atoms_of_the_face_that_they_are_bonded_to": "Cu 2.90 5.00 12.35; Cu -5.88 10.07 12.31; Cu 2.92 -0.03 12.16; Cu 9.40 3.75 12.37; Cu -3.62 8.85 12.21; Cu -1.39 10.05 12.14; Cu 0.70 8.81 12.22"}, "notes_on_the_results": {"doubts": ["By r²SCAN+rVV10 this form wouldn't be taken up in 100 s at 100 Pa and then stay for a second, between 100 and 300 °C, so the layer may not form.", "At 200 °C, with the inhibitor at 100 Pa and what it gives off at 0.1 Pa, this layer's free energy is about 2.2 eV a cell above that of the clean face, by r²SCAN+rVV10 and a lone molecule's thermal terms. So it would fill only with more of the inhibitor, or less of that gas."]}, "run_times": ["search for a layer's packing with the learned potential PET-MAD and D3(BJ), 5 runs (129 to 213 atoms): 359 to 1,478 s each on 32 vCPUs (AMD EPYC, Intel Xeon).", "r²SCAN+rVV10 relaxation, with the learned potential PET-MAD choosing the steps, 3 runs (108 to 171 atoms): 65 to 368 s each on 16 vCPUs (AMD EPYC).", "r²SCAN+rVV10 single point, with a search for lower electronic states, 8 runs (108 to 213 atoms): 774 to 1,312 s each on 16 vCPUs (AMD EPYC, Intel Xeon).", "anneals by molecular dynamics, and relaxations with a learned potential, and not DFT, 5 runs (129 to 213 atoms): 68 to 121 s each on one shared H100.", "r²SCAN+rVV10 start of a relaxation, with the learned potential PET-MAD choosing the steps, 25 runs (129 to 213 atoms): 149 to 787 s each on 16 vCPUs (AMD EPYC, Intel Xeon).", "r²SCAN+rVV10 relaxation of a molecule in the DFT code, with the learned potential PET-MAD choosing the steps, 2 runs (2 to 22 atoms): 13 to 45 s each on 8 vCPUs (AMD EPYC).", "r²SCAN+rVV10 single point of a molecule in the DFT code, with a search for lower electronic states, 2 runs (2 to 22 atoms): 14 to 36 s each on 8 vCPUs (AMD EPYC).", "search for a layer's weakest molecule with the learned potential PET-MAD and D3(BJ) (192 atoms): 119 s on 16 vCPUs (AMD EPYC).", "rev-vdW-DF2 single point, with a search for lower electronic states, 7 runs (108 to 213 atoms): 336 to 824 s each on 16 vCPUs (AMD EPYC).", "optB88-vdW single point, with a search for lower electronic states, 7 runs (108 to 213 atoms): 463 to 786 s each on 16 vCPUs (AMD EPYC, Intel Xeon).", "RPBE single point, with a search for lower electronic states, 7 runs (108 to 213 atoms): 483 to 815 s each on 16 vCPUs (AMD EPYC).", "rev-vdW-DF2 single point of a molecule in the DFT code, with a search for lower electronic states, 2 runs (2 to 22 atoms): 14 to 46 s each on 8 vCPUs (AMD EPYC).", "optB88-vdW single point of a molecule in the DFT code, with a search for lower electronic states, 2 runs (2 to 22 atoms): 14 to 47 s each on 8 vCPUs (AMD EPYC).", "RPBE single point of a molecule in the DFT code, with a search for lower electronic states, 2 runs (2 to 22 atoms): 7 to 24 s each on 8 vCPUs (AMD EPYC).", "r²SCAN+rVV10 single point, with a search for lower electronic states, 3 runs (108 to 192 atoms): 589 to 933 s each on 32 vCPUs (AMD EPYC)."]}